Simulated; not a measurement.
{"material": "amorphous Zn₅₁Si₃₀W₁₉ oxide", "nominal_atomic_percent": {"O": 62.69, "Si": 11.19, "W": 7.09, "Zn": 19.03}, "how_its_cells_were_made": "The learned potential PET-MAD-S 1.6 cooled 6 melts of about 99 atoms (starting temperature 3300 to 4300 K) at 73 to 94 K/ps, with its pressure corrected to DFT's, to 45% of their starting temperature, and then to 300 K in a few ps. VASP, in r²SCAN+rVV10 without spin, then relaxed each glass's atoms and volume at 0 K. Springs kept the hot anions from pairing. So fast a quench leaves more disorder than a real glass has, and the composition may really crystallise or unmix.", "cell": "Number 1 of 6. One cell's values scatter about the glass's.", "atoms_in_the_cell": {"O": 62, "Si": 11, "W": 7, "Zn": 19}, "structure": {"method": "A learned potential's quench, last relaxed in r²SCAN+rVV10 by our DFT code.", "cubic_cell_side_angstrom": 10.871, "positions_angstrom": {"O": [[2.57, 9.94, 1.81], [2.83, 5.23, 10.42], [1.4, 1.1, 4.95], [4.99, 5.35, 3.2], [9.54, 5.08, 7.47], [5.62, 9.48, 6.5], [10.64, 6.27, 0.72], [3.49, 4.42, 5.0], [2.44, 2.21, 7.09], [0.22, 0.95, 10.43], [1.64, 6.91, 5.16], [7.54, 1.39, 6.04], [2.46, 5.07, 2.31], [5.72, 6.13, 0.21], [6.36, 3.11, 3.49], [4.04, 10.43, 4.46], [7.77, 7.76, 10.8], [0.78, 0.69, 2.58], [4.75, 6.33, 8.74], [3.16, 7.48, 0.94], [8.07, 4.78, 9.94], [5.96, 0.55, 1.76], [10.65, 1.58, 6.97], [6.93, 3.47, 7.57], [8.22, 9.84, 2.84], [3.28, 0.21, 9.25], [2.53, 5.54, 7.7], [9.7, 9.96, 8.1], [0.73, 3.38, 9.21], [10.33, 8.28, 4.35], [9.9, 7.68, 9.54], [8.25, 10.74, 0.03], [8.14, 6.85, 5.15], [5.56, 1.18, 7.98], [10.41, 9.13, 0.95], [0.55, 4.35, 5.83], [3.76, 8.05, 3.42], [6.21, 5.2, 5.68], [8.76, 7.42, 2.39], [6.39, 8.56, 4.01], [1.09, 9.35, 9.4], [8.9, 2.3, 9.08], [3.23, 2.33, 3.05], [0.45, 7.8, 7.38], [3.33, 8.84, 8.01], [8.39, 1.74, 2.29], [4.29, 7.35, 5.78], [4.49, 3.47, 0.93], [9.68, 0.95, 4.49], [7.06, 2.73, 0.0], [8.39, 9.51, 5.61], [1.63, 2.73, 0.7], [8.97, 3.93, 4.8], [4.31, 3.77, 8.84], [5.5, 8.9, 9.77], [10.69, 5.71, 3.72], [9.88, 3.21, 0.4], [1.64, 10.59, 7.17], [7.13, 6.95, 8.25], [0.24, 3.06, 3.55], [1.3, 7.7, 2.66], [5.24, 2.67, 5.8]], "Si": [[2.73, 8.4, 2.2], [2.33, 10.0, 8.53], [10.52, 4.26, 4.46], [10.67, 8.73, 8.54], [0.34, 2.58, 10.52], [1.3, 1.18, 6.59], [6.36, 2.1, 6.9], [3.53, 5.21, 8.98], [8.52, 3.26, 10.35], [0.55, 7.14, 3.99], [0.19, 1.43, 3.85]], "W": [[7.7, 0.23, 1.68], [9.5, 7.65, 0.78], [4.93, 8.97, 4.95], [6.24, 7.31, 9.84], [2.91, 3.44, 1.73], [8.44, 8.35, 4.32], [5.28, 4.12, 4.59]], "Zn": [[4.41, 6.11, 1.54], [2.35, 3.98, 6.47], [5.64, 6.6, 6.97], [5.02, 10.16, 8.3], [8.04, 4.68, 6.34], [8.14, 2.19, 4.29], [1.63, 6.26, 0.54], [9.21, 0.29, 6.36], [2.49, 7.48, 6.97], [0.23, 6.0, 6.84], [3.3, 6.26, 4.27], [0.89, 10.61, 0.91], [8.92, 6.13, 8.91], [2.7, 0.39, 3.32], [10.21, 3.25, 7.86], [6.12, 2.6, 1.65], [6.2, 3.79, 9.37], [3.74, 1.94, 8.52], [9.44, 0.45, 9.44]]}}, "density": {"method": "The volume that VASP's r²SCAN+rVV10 gave after the learned potential's quench.", "known_error": "It was 4% from the measured density (root mean square) in 45 oxide glasses and dense films.", "g_per_cm3": 4.95}, "thermal_conductivity": {"method": "Calculated by the harmonic theory of Allen and Feldman, in r²SCAN+rVV10 without spin, by our plane-wave PAW DFT code. That relaxed the cell's atoms again at its volume, to 0.003 eV/Å, and found its force constants by perturbation theory, at 500 eV and Γ. They were interpolated to 4×4×4 wavevectors, with the long-ranged forces of the Born charges. A mode's diffusivity sums its couplings to the others by the heat flux, and we gave that sum's delta function a Gaussian's standard deviation of 1.1 meV, which is four spacings of the lower half of the modes. The modes have Bose–Einstein statistics, and the structure is frozen at every temperature. Anharmonicity, the long free paths of sound waves, any electrons' heat and a film's interfaces are left out.", "known_error": "It usually reads low, and it failed its check on films. For about 55 bulk oxide glasses at room temperature, it gave a median 0.8 of the measured value, and 0.65 to 1.1 for eight in ten. About a quarter of those were measured as diffusivities, which we multiplied by our own heat capacities. For 19 oxide and nitride films the median was 0.8 too, but that range was 0.5 to 1.6, and it predicted the changes between one laboratory's films no better than assuming none. In–Zn and In–Ga–Zn oxides read 0.45 to 0.75, and no oxide of Hf or Zr could be checked. Other temperatures are nearly unchecked, and the cold values can be much lower still, as Si₃N₄'s was at 100 K.", "at_300_k_w_per_m_k": 0.606, "along_x_y_and_z_at_300_k_w_per_m_k": [0.623, 0.674, 0.521], "by_temperature_w_per_m_k": {"100 K": 0.364, "150 K": 0.464, "200 K": 0.528, "250 K": 0.572, "300 K": 0.606, "400 K": 0.652, "500 K": 0.68, "600 K": 0.699}}, "dielectric_response": {"method": "Perturbation theory in r²SCAN+rVV10 by our DFT code, on a shifted 2×2×2 mesh, with the ions' part from the harmonic modes at Γ. One soft mode can dominate that part in a cell.", "known_error": "These weren't themselves checked against measurements. In 356 oxide cells both constants were a median 2% above those of a method in VASP, whose static constant erred by about 25% against measured oxides. That one was 1.6 to 1.8 times too high for five of nine films with much La or Zr, and only 0.4 to 0.6 of the four highest measured constants, those of Nb₂O₅, SrTa₂O₆, LaLuO₃ and a bismuth borate.", "electronic_dielectric_constant": 3.29, "static_dielectric_constant": 10.2, "mean_born_charges_e": {"O": -1.83, "Si": 3.29, "W": 5.0, "Zn": 2.23}}, "run_times": ["r²SCAN+rVV10 relaxation, perturbation theory with a field and Allen–Feldman sums in our DFT code (99 atoms): 501 s on 16 vCPUs (AMD EPYC)."]}